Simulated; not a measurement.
{"formula": "CrOCl", "space_group": "Pmmn", "property": "the elastic constants, and the bulk, shear and Young's moduli", "method": {"name": "small strains, starting from the crystal as relaxed in r²SCAN+D3", "program": "our DFT code", "run_in": "r²SCAN+D3", "as_run": ["Our DFT code strained the relaxed crystal, in r²SCAN+D3."], "by_quantity": ["bulk modulus: r²SCAN+D3, Hill's mean"], "in_general": "The cell is strained slightly along each independent direction, its atoms are relaxed, and the elastic constants are read from the stresses, in the ground state's own method and magnetic order. The moduli are Hill's means for a dense polycrystal at 0 K. They say how a perfect crystal gives at first, and nothing of when it yields or breaks. Our DFT code, VASP or ABINIT gives the forces and stresses, and our own scripts fit the constants to them. Outside our DFT code they also relax the atoms, and they correct VASP's stress for its cutoff."}, "notes": ["Our DFT code strained the relaxed crystal, in r²SCAN+D3."], "caution": "Some of these results are doubtful; see the notes after them.", "values": {"bulk_modulus_in_GPa": 48, "shear_modulus_in_GPa": 34, "Young's_modulus_in_GPa": 83}, "structure": {"origin_choice": 2, "cell": {"a": 3.184, "b": 3.852, "c": 7.742}, "sites": [["Cr", "2a", 0.25, 0.25, 0.1085], ["O", "2b", 0.25, 0.75, 0.0535], ["Cl", "2b", 0.25, 0.75, 0.6734]], "relaxed_in": "r²SCAN+D3", "starting_structure": "a calculated one from the Materials Project"}, "notes_on_the_results": {"notes": ["Elastic constants in GPa (atoms relaxed under strains of about 1%, x along a and y in the plane of a and b): C₁₁ = 192, C₁₂ = 34.8, C₁₃ = 14.4, C₂₂ = 260, C₂₃ = 10.8, C₃₃ = 31.6, C₄₄ = 12.7, C₅₅ = 14.7, C₆₆ = 62.1.", "A polycrystal, by Hill's mean: bulk modulus 48.0 GPa, shear modulus 34.2 GPa, Young's modulus 83.0 GPa, Poisson's ratio 0.21. The crystal is so anisotropic that the mean is only a rough guide, since Reuss's and Voigt's bounds put the bulk modulus between 28.9 and 67.1 GPa and the shear modulus between 22.3 and 46.2 GPa."]}, "run_times": {"this_calculation": ["Our DFT code, r²SCAN+D3 relaxation in a fixed cell for the elastic constants, 6 runs (6 atoms, 180 k-points, spin-polarised): from 6 s to 22 s (both of those: 5 steps) on 16 vCPUs, summing to 60 s.", "Our DFT code, r²SCAN+D3 relaxation in a fixed cell for the elastic constants (6 atoms, 180 k-points, spin-polarised, 1 step): 6 s on 4 vCPUs (AMD EPYC).", "Together these used 16 vCPU-minutes."]}}